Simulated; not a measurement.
{"formula": "Sn3GeO8", "space_group": "Immm", "property": "core-level binding energy in X-ray photoemission", "of": {"line": "Sn 3d5/2"}, "method": {"name": "HSE06 without the valence electrons' spin–orbit coupling, with a core electron taken out of one atom in a supercell of 48 atoms, and the valence electrons relaxed (ΔSCF)", "program": "dft", "known_error": "In our tests without moments, this calculation in HSE06 put 15 measured lines of elements past Ti too low by 0.4 to 2.8 eV, so only differences between one element's crystals should be set against measurements."}, "notes": ["The hole leaves the supercell charged. The DFT code adds 0.61 eV for its periodic images, with the electrons' permittivity of 4.0 to 4.4 that it gives in r²SCAN.", "Counted from the valence band's top, an energy tells as much of that top as of the atom's charge, and a spectrum that is counted from the Fermi level would lie higher.", "The sites of Sn are numbered as the structure lists them, and a value without a site is the mean over its atoms.", "The energies are the calculation's own, with no measured line to set their scale. In the supercell, the DFT code's search for a lower state of the electrons was off. Satellites, vibrations and surfaces are left out.", "The remaining notes are on the crystal's structure and ground state.", "The gap of an oxide of Zn, Cd, In or tetravalent Sn in r²SCAN is often half the real one."], "values": {"binding_energy_from_the_valence_band_top_eV": 481.16, "binding_energy_from_the_valence_band_top_by_site_eV": {"Sn1": 481.16, "Sn2": 481.17}, "counted_from": "the valence band's top"}, "structure": {"cell": {"a": 6.239, "b": 6.609, "c": 6.627}, "sites": [["Sn", "2a", 0, 0, 0], ["Sn", "4f", 0.2494, 0.5, 0], ["Ge", "2b", 0, 0.5, 0.5], ["O", "4g", 0, 0.3028, 0], ["O", "4h", 0, 0.2028, 0.5], ["O", "8m", 0.2675, 0, 0.1874]], "relaxed_in": "r²SCAN", "starting_structure": "an ordered model of a disordered alloy, made by putting other elements into a structure from the Materials Project or the Crystallography Open Database and relaxing it with the learned potential PET-OMat"}, "ground_state": {"method": "r²SCAN", "program": "dft", "energy_above_hull_meV_per_atom": 35, "magnetic_order": "none"}, "notes_on_the_results": {"notes": ["The same calculation in plain r²SCAN gives a mean of 484.47 eV. Part of that difference is the core's own, and alike in all of the element's crystals."]}, "run_times": {"this_property": ["HSE06 single point (12 atoms, 4×4×4 k-mesh): 29 s on 16 vCPUs (Intel Xeon).", "r²SCAN DFPT permittivity and Born charges with their ground state (12 atoms, 5×5×5 k-mesh, further k-points of its own for the field's response): 25 s on 16 vCPUs (AMD EPYC).", "pydefect, image-charge correction: 2 s on 4 vCPUs (AMD EPYC).", "HSE06 ΔSCF core-level binding energy from a ground state and a spin-polarised core-hole run, 2 runs (48 atoms, 16 k-points): 13 to 18 min each on 16 vCPUs (AMD EPYC).", "r²SCAN single point (12 atoms, 4×4×4 k-mesh): 5 s on 4 vCPUs (AMD EPYC).", "r²SCAN ΔSCF core-level binding energy from a ground state and a spin-polarised core-hole run, 2 runs (48 atoms, 16 k-points): 41 to 94 s each on 16 vCPUs.", "Together these used 8.9 vCPU-hours."]}}